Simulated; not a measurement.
{"formula": "Na5LiO2Se", "space_group": "P4/mmm", "property": "effective masses", "method": {"name": "r²SCAN without spin–orbit coupling or phonons, as the bare bands' conductivity masses, averaged over each edge's carriers at 300 K", "program": "The DFT code and BoltzTraP2 26.3.1", "known_error": "In our tests against HSE06 with spin–orbit coupling, r²SCAN's mean masses were 8% off for the electrons of 12 semiconductors and 13% off for the holes of nine, which were mostly too light."}, "notes": ["A carrier's mass is the harmonic mean over directions.", "The distance to the next band is the least at one k-point, among the states within 0.1 eV of the edge.", "The remaining notes are on the crystal's structure and ground state.", "The gap in r²SCAN is typically 20 to 30% too narrow, by our tests."], "values": {"electron_mass_mₑ": 0.41, "electron_masses_by_direction_mₑ": {"in the ab plane": 0.42, "along c": 0.39}, "electron_density_of_states_mass_mₑ": 0.4, "effective_density_of_conduction_states_at_300_K_per_cm3": 6.3e+18, "conduction_bottom_at": "Γ", "distance_to_the_next_conduction_band_eV": 2.85, "hole_mass_mₑ": 2.3, "hole_masses_by_direction_mₑ": {"in the ab plane": 1.9, "along c": 4.8}, "hole_density_of_states_mass_mₑ": 4.5, "effective_density_of_valence_states_at_300_K_per_cm3": 2.4e+20, "valence_top_at": "Z", "distance_to_the_next_valence_band_eV": 0.0}, "structure": {"cell": {"a": 4.511, "c": 8.415}, "sites": [["Na", "1a", 0, 0, 0], ["Na", "4i", 0, 0.5, 0.2358], ["Li", "1b", 0, 0, 0.5], ["O", "2g", 0, 0, 0.2893], ["Se", "1c", 0.5, 0.5, 0]], "relaxed_in": "r²SCAN", "starting_structure": "a calculated one, made by putting other elements into a structure from the Materials Project or the Crystallography Open Database and relaxing it with the learned potential PET-OMat"}, "ground_state": {"method": "r²SCAN", "program": "dft", "energy_above_hull_meV_per_atom": 46, "magnetic_order": "none"}, "notes_on_the_results": {"notes": ["Two bands meet at the valence top, to within 5 meV."]}, "run_times": {"this_property": ["r²SCAN single point with band energies, 2 runs (9 atoms, 75 k-points): 7 s (bands at 23 k-points) and 8 s (bands at 40 k-points) on 4 vCPUs (Intel Xeon).", "r²SCAN single point with band energies, 4 runs (9 atoms, 75 k-points): from 6 s (bands at 153 k-points) to 8 s (bands at 320 k-points) on 16 vCPUs (Intel Xeon), summing to 29 s.", "BoltzTraP2, band interpolation and Boltzmann transport (9 atoms, 5 bands, 429 irreducible k-points): 13 s on 4 vCPUs (AMD EPYC).", "Together these used 9.6 vCPU-minutes."]}}